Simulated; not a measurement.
{"formula": "Ba2In3GaAl4", "space_group": "P-4m2", "property": "plasma frequency and Fermi velocity", "method": {"name": "r²SCAN", "program": "The DFT code and BoltzTraP2 26.3.1", "known_error": "In our tests on 28 metals, its plasma frequencies missed the measured ones by 13% in the median and were mostly too high, most of all in the magnets Fe and FeSn, at 1.7 and 2.6 times the measured."}, "notes": ["The sums over the Fermi surface are at 300 K, without spin–orbit coupling. The plasma frequency is Drude's, unscreened. All electrons are taken to have one mean free path λ, which isn't calculated. Correlations that make electrons heavier are left out."], "caution": "Some of these results are doubtful; see the notes after them.", "structure": {"cell": {"a": 4.736, "c": 11.507}, "sites": [["Ba", "2g", 0, 0.5, 0.2456], ["In", "1a", 0, 0, 0], ["In", "2g", 0, 0.5, 0.6349], ["Ga", "1b", 0.5, 0.5, 0], ["Al", "1c", 0.5, 0.5, 0.5], ["Al", "1d", 0, 0, 0.5], ["Al", "2g", 0, 0.5, 0.8747]], "relaxed_in": "r²SCAN", "starting_structure": "a calculated one from the Alexandria database"}, "values": {"plasma_frequency_eV": 3.41, "rms_fermi_velocity_1e5_m_per_s": 7.13, "resistivity_times_mean_free_path_1e-16_ohm_m2": 32.5, "lowest_plasma_frequency_eV": 2.01, "highest_plasma_frequency_eV": 3.92, "resistivity_times_mean_free_path_along_best_axis_1e-16_ohm_m2": 25.2, "resistivity_times_mean_free_path_along_worst_axis_1e-16_ohm_m2": 77.4}, "ground_state": {"method": "r²SCAN", "program": "dft", "energy_above_hull_meV_per_atom": 37, "magnetic_order": "none"}, "notes_on_the_results": {"notes": ["The plasma frequency is 3.92 eV in the ab plane and 2.01 along c, with a root mean square of 3.41. On their own k-mesh, these sums have 0.23 states per eV and atom at the Fermi level.", "The resistivity times λ is 25.2 × 10⁻¹⁶ Ω m² in the ab plane and 77.4 along c, with a harmonic mean of 32.5.", "These figures aren't quite converged: between the two densest k-meshes that were used, the lowest, the middle and the highest plasma frequency differ by 0.02, 0.13 and 0.13 eV, and their root mean square by 3%.", "A check of the slopes at some points suggests that the interpolation makes the plasma frequency about 4% too low."]}, "run_times": {"this_property": ["r²SCAN single point with band energies (10 atoms, 196 k-points, bands at 40 k-points): 17 s on 4 vCPUs (AMD EPYC).", "r²SCAN single point with band energies, 16 runs (10 atoms, 196 k-points): from 12 s (bands at 92 k-points) to 71 s (bands at 2,460 k-points) on 16 vCPUs (AMD EPYC), summing to 9.5 min.", "BoltzTraP2, band interpolation and Boltzmann transport, 5 runs (10 atoms): from 4 s (5 bands, 40 irreducible k-points) to 20 s (6 bands, 1,350 irreducible k-points) on 4 vCPUs (AMD EPYC), summing to 46 s.", "BoltzTraP2, band interpolation and Boltzmann transport, 2 runs (10 atoms, 6 bands): 73 s (3,570 irreducible k-points) and 7.8 min (9,840 irreducible k-points) on 32 vCPUs.", "Together these used 7.4 vCPU-hours."]}}